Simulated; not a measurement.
{"formula": "MnSc2HfS6", "space_group": "R3", "property": "electric field gradients and quadrupole couplings", "method": {"name": "r²SCAN", "program": "dft", "known_error": "In our tests on 74 crystals, none a known magnet or with a U, 83 quadrupole couplings lay typically 10% from the measured ones, but small ones can be far off, and in four salts with nearly degenerate d orbitals Fe's Mössbauer splittings were mostly 1.6 to 3 times too large."}, "notes": ["The gradients are for atoms at rest. Vzz is the tensor's principal value of largest size. A coupling is the size of eQVzz/h, for the isotope's tabulated quadrupole moment Q (Stone, IAEA, INDC(NDS)-0833, 2021). A site's number counts its element's sites in the structure's order.", "Spin–orbit coupling is left out, which can move the gradients at and beside Hf. In our tests it moved some heavy elements' by next to nothing, and Bi's in Bi₂Se₃ by over half.", "The gradients are those of the magnetic state, whose order, uneven filling of the orbitals or slight distortion can give a site a gradient or an asymmetry that the structure's symmetry forbids. Where it makes a site's atoms differ, the largest is given. An NQR line leaves out the hyperfine field of that order, which would split it.", "The remaining notes are on the crystal's structure and ground state.", "r²SCAN can choose the wrong magnetic order, or give one to a crystal that really has none."], "caution": "The crystal's structure or ground state is in some doubt; see the notes after the results.", "structure": {"cell": {"a": 6.414, "c": 17.565}, "sites": [["Mn", "3a", 0, 0, 0], ["Sc", "3a", 0, 0, 0.1947], ["Sc", "3a", 0, 0, 0.6974], ["Hf", "3a", 0, 0, 0.5062], ["S", "9b", -0.0024, 0.3073, 0.6007], ["S", "9b", 0.0095, 0.6916, 0.1005]], "relaxed_in": "r²SCAN", "starting_structure": "a calculated one from the Alexandria database"}, "values": {"sites": {"Mn": {"Vzz_1e21_V_per_m2": 0.53, "asymmetry": 0.0, "isotope": "55Mn", "quadrupole_coupling_size_MHz": 4.25, "highest_NQR_line_MHz": 1.28}, "Sc1": {"Vzz_1e21_V_per_m2": -0.194, "asymmetry": 0.0, "Vzz_axis": "along c", "isotope": "45Sc", "quadrupole_coupling_size_MHz": 1.03, "highest_NQR_line_MHz": 0.221}, "Sc2": {"Vzz_1e21_V_per_m2": -0.009, "asymmetry": 0.0, "Vzz_axis": "along c", "isotope": "45Sc", "quadrupole_coupling_size_MHz": 0.047, "highest_NQR_line_MHz": 0.01}, "Hf": {"Vzz_1e21_V_per_m2": -1.55, "asymmetry": 0.0, "isotope": "177Hf", "quadrupole_coupling_size_MHz": 127, "highest_NQR_line_MHz": 27.1}, "S1": {"Vzz_1e21_V_per_m2": -3.58, "asymmetry": 0.61, "isotope": "33S", "quadrupole_coupling_size_MHz": 6.0, "highest_NQR_line_MHz": 3.18}, "S2": {"Vzz_1e21_V_per_m2": -2.96, "asymmetry": 0.44, "isotope": "33S", "quadrupole_coupling_size_MHz": 4.96, "highest_NQR_line_MHz": 2.56}}}, "ground_state": {"method": "r²SCAN", "program": "dft", "energy_above_hull_meV_per_atom": 57, "magnetic_order": "antiferromagnetic"}, "notes_on_the_results": {"notes": ["The remaining notes are on the crystal's structure and ground state.", "Without a U, the gap in r²SCAN of a compound with moments on an open d shell can be several times too narrow."]}, "run_times": {"this_property": ["r²SCAN single point with electric field gradients (20 atoms, 108 k-points, spin-polarised): 27 s on 16 vCPUs (AMD EPYC)."]}}